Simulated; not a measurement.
{"formula": "Ni8Pd2Cu", "space_group": "P-1", "property": "relaxed structure and formation energy", "method": {"name": "r²SCAN", "program": "dft", "known_error": "On magnetic metals in our tests, it missed measured formation enthalpies by 0.08 eV per atom and volumes by 2% on average. Its competing phases and elements may have used any of our builds. Put on one zero, their energies agreed within 0.13 meV per atom in nine of ten, but about one magnetic run in fifty ended in another state."}, "notes": ["A learned potential took the relaxation's first steps, and DFT finished it. No distortion of lower symmetry was looked for, except any that an order of spins or orbitals brings, so the crystal may be unstable against one.", "The hull is built from a list of measured and predicted phases of these elements, in the same method. Most of those were relaxed by a learned potential and then loosely by DFT, which in a few left the potential's cell as it was.", "In our tests the cohesive energies of 22 transition metals missed by 0.4 eV per atom on average, and a compound carries its elements' errors in proportion.", "The states at the Fermi level are averaged over about 0.1 eV.", "A label such as Ni1 counts that element's sites, in the structure's order.", "The formation energy is relative to ferromagnetic fcc Ni, fcc Pd (ferromagnetic in r²SCAN, unlike the real metal; the moments lower that metal by about 10 meV per Pd atom) and fcc Cu.", "Our list of phases has no other structure of this formula, so none was compared.", "r²SCAN can give a metal moments that are too large, or that the real one lacks, and can choose the wrong order."], "values": {"formation_energy_eV_per_atom": 0.042, "energy_above_hull_meV_per_atom": 67, "cohesive_energy_eV_per_atom": 4.44, "band_gap_eV": 0.0, "states_at_fermi_level_per_eV_per_atom": 1.06, "unenhanced_sommerfeld_coefficient_mJ_per_K2_per_mol_of_atoms": 2.5, "density_g_per_cm3": 9.8, "volume_Å3_per_atom": 11.49, "magnetic_order": "ferromagnetic", "kind_of_order_is_decided_in_this_method": true, "net_moment_μB_per_formula_unit": 6.48, "dimensions_of_bonding": 3, "is_polar": false, "nearest_neighbours_Å": {"Ni–Ni": 2.42, "Ni–Cu": 2.48, "Pd–Cu": 2.52}, "neighbours": {"Ni1": "8 Ni at 2.44 to 2.61 Å, 3 Pd (2 at 2.52 and 1 at 2.54 Å) and 1 Cu at 2.53 Å [cuboctahedron]", "Ni2": "8 Ni at 2.42 to 2.60 Å, 1 Cu at 2.51 Å and 3 Pd (1 at 2.56, 1 at 2.57 and 1 at 2.60 Å) [cuboctahedron]", "Ni3": "9 Ni at 2.42 to 2.57 Å, 1 Cu at 2.56 Å and 2 Pd at 2.60 and 2.63 Å [cuboctahedron]", "Ni4": "8 Ni at 2.45 to 2.61 Å, 2 Cu at 2.48 and 2.55 Å and 2 Pd at 2.54 and 2.55 Å [cuboctahedron]", "Pd": "1 Cu at 2.52 Å, 10 Ni at 2.52 to 2.63 Å and 1 Pd at 2.63 Å [cuboctahedron]", "Cu": "10 Ni at 2.48 to 2.56 Å and 2 Pd at 2.52 Å [cuboctahedron]"}, "lowest_mixture_of_other_formulas": [{"formula": "Ni", "share_of_atoms": 0.697}, {"formula": "PdCu", "space_group": "Pm-3m", "share_of_atoms": 0.182, "formation_energy_eV_per_atom": -0.124, "structure_is_from": "the Materials Project"}, {"formula": "NiPd3", "space_group": "P4/mmm", "share_of_atoms": 0.121, "formation_energy_eV_per_atom": -0.023, "structure_is_by_analogy": true}], "energy_above_that_mixture_meV_per_atom": 67}, "structure": {"cell": {"a": 4.388, "b": 5.646, "c": 5.678, "alpha": 107.45, "beta": 97.35, "gamma": 104.9}, "sites": [["Ni", "2i", 0.0853, 0.3567, 0.8093], ["Ni", "2i", 0.1814, 0.7359, 0.6376], ["Ni", "2i", 0.2677, 0.0784, 0.4563], ["Ni", "2i", 0.4491, 0.8284, 0.0943], ["Pd", "2i", 0.363, 0.4535, 0.2638], ["Cu", "1a", 0, 0, 0]], "relaxed_in": "r²SCAN", "before_relaxation": {"source": "a calculated one from the Alexandria database", "space_group": "P-1", "cell": {"a": 4.437, "b": 5.713, "c": 5.734, "alpha": 107.52, "beta": 97.25, "gamma": 104.84}, "sites": [["Ni", "2i", 0.0853, 0.3568, 0.8099], ["Ni", "2i", 0.1812, 0.7352, 0.6374], ["Ni", "2i", 0.2685, 0.0798, 0.4567], ["Ni", "2i", 0.4497, 0.8289, 0.0948], ["Pd", "2i", 0.3632, 0.4538, 0.264], ["Cu", "1a", 0, 0, 0]]}}, "run_times": {"relaxation_and_ground_state": ["The learned potential PET-OMat, first guess at the structure, which DFT may not use (11 atoms): 8 s on 4 vCPUs (AMD EPYC).", "r²SCAN single point (11 atoms, 80 k-points, spin-polarised): 56 s on 4 vCPUs (Intel Xeon).", "r²SCAN single point, 37 runs: from 11 s (11 atoms, 378 k-points, light settings) to 4.2 min (44 atoms, 120 k-points, spin-polarised, light settings) on 16 vCPUs, summing to 48 min.", "r²SCAN relaxation, 3 runs (spin-polarised): from 44 s (11 atoms, 360 k-points, 5 steps) to 3.3 min (44 atoms, 80 k-points, 6 steps) on 16 vCPUs (AMD EPYC), summing to 5.1 min.", "r²SCAN single point, 7 runs (spin-polarised, light settings): from 3.4 min (11 atoms, 378 k-points) to 7.6 min (22 atoms, 192 k-points) on 32 vCPUs, summing to 36 min.", "r²SCAN single point, 3 runs (spin-polarised, light settings): from 2.1 min (22 atoms, 192 k-points) to 4.9 min (11 atoms, 378 k-points) on 16 vCPUs, summing to 10 min.", "r²SCAN single point, with its SCF unconverged, 4 runs (spin-polarised, light settings): from 4.0 min (11 atoms, 378 k-points) to 7.8 min (22 atoms, 192 k-points) on 16 vCPUs (AMD EPYC), summing to 26 min.", "r²SCAN single point with band energies, 3 runs (11 atoms, 768 k-points, spin-polarised): from 55 s to 86 s (both of those: bands at 311 k-points) on 16 vCPUs (AMD EPYC), summing to 3.8 min.", "Together these used 44 vCPU-hours."]}}